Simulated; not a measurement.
{"formula": "Cu", "space_group": "Fm-3m", "property": "sound speeds, the Debye temperature, and rough estimates of the thermal conductivity", "method": {"name": "Christoffel's equation for sound, starting from the crystal as relaxed in BLYP", "program": "dft", "run_in": "BLYP", "by_quantity": ["Debye temperature, longitudinal speed of sound, transverse speed of sound: BLYP, from the elastic constants"], "in_general": "The elastic constants, from strained cells in the ground state's own method, give the speeds and the Debye temperature. Cahill's model gives the conductivity of a glass, and Slack's formula a rough one for the crystal, with no scattering calculated and the anharmonicity guessed from Poisson's ratio. In our test on 51 measured crystals, with r²SCAN's elastic constants, Slack's was typically off by a factor of 2.6, either way. The ground state's own program gives the stresses. Our own scripts fit the elastic constants to them, and apply the published formulas."}, "values": {"longitudinal_sound_speed_of_a_polycrystal_in_km/s": 4.45, "shear_sound_speed_of_a_polycrystal_in_km/s": 2.1, "Debye_mean_of_the_sound_speeds_in_km/s": 2.34, "highest_sound_speed_in_any_direction_in_km/s": 4.74, "lowest_sound_speed_in_any_direction_in_km/s": 1.59, "acoustic_impedance_of_a_polycrystal_in_MRayl": 37.0, "Debye_temperature_from_the_elastic_constants_in_K": 299, "least_lattice_thermal_conductivity_at_300_K_by_Cahill's_model_in_W/(m_K)": 0.81, "lattice_thermal_conductivity_at_300_K_by_Slack's_formula_in_W/(m_K)": null}, "structure": {"cell": {"a": 3.702}, "sites": [["Cu", "4a", 0, 0, 0]], "relaxed_in": "BLYP", "starting_structure": "a measured one from the Crystallography Open Database"}, "notes_on_the_results": {"notes": ["Sound, from the elastic constants by the DFT code's BLYP: in a polycrystal 4.45 km/s lengthwise and 2.10 in shear, from a bulk modulus of 116 GPa, a shear modulus of 36.8 GPa and a density of 8.32 g/cm³. Its acoustic impedance is 37.0 MRayl.", "The three waves' speeds in km/s are 4.16, 2.54 and 2.54 along a. Over all directions they range from 1.59 to 4.74.", "Debye temperature: 299 K, from a mean speed of 2.34 km/s, which is over the single crystal's directions and weights the slowest waves most.", "Cahill's model gives 0.81 W/(m K) at 300 K for the conductivity that its lattice would have as a glass, which is roughly the least that it could have.", "In BLYP it is a metal, whose electrons carry and scatter heat, so Slack's estimate is left out."]}, "run_times": {"this_calculation": ["BLYP relaxation in a fixed cell for the elastic constants, 2 runs (1 atom, 31×31×31 k-mesh, 1 step): 8 to 10 s each on 4 vCPUs (AMD EPYC)."]}}